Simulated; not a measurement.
{"formula": "Mg6Pt5Cu", "space_group": "P2/m", "property": "optical response and colour of a metal", "method": {"name": "r²SCAN", "program": "dft", "known_error": "In our tests on 21 metals, its reflectance near 633 nm missed the measured one by 4 percentage points in the median, but by 19 to 28 in copper, TiN and AuAl₂, and in an earlier test by 38 in VN."}, "notes": ["The spectrum is that of independent particles, without local fields or spin–orbit coupling. The free electrons' damping isn't calculated, but taken as 0.1 eV. The transitions between bands are smeared by 0.1 eV, and their lifetimes, which would smooth peaks and dips, are left out.", "A reflectance is a flat surface's at normal incidence, and the colour is that of its mirror reflection in daylight. They and ε are means over polarisations. The film is free-standing and has that mean ε, and the sunlight is AM1.5G. The sphere is far smaller than the wavelength, and a value for a range is a mean over photon energy.", "The lowest plasmon is taken as the first energy at which ε₁ rises through zero with an ε₂ under 2, or under 5 if that zero is sharp. The strongest peak of energy loss can lie far higher. Over 8 eV ε₁ often grazes zero, so the plasmon can be many eV wide, and another zero could have counted. Its energy hasn't been tested against measurement."], "structure": {"cell": {"a": 4.598, "b": 5.917, "c": 6.888, "beta": 99.05}, "sites": [["Mg", "2i", 0, 0.2478, 0], ["Mg", "4o", 0.3203, 0.2492, 0.6612], ["Pt", "1d", 0.5, 0, 0], ["Pt", "2m", 0.1757, 0, 0.3291], ["Pt", "2n", 0.178, 0.5, 0.3227], ["Cu", "1e", 0.5, 0.5, 0]], "relaxed_in": "r²SCAN", "starting_structure": "a calculated one from the Alexandria database"}, "values": {"unscreened_plasma_energy_of_free_electrons_eV": 6.01, "least_unscreened_plasma_energy_over_polarisations_eV": 5.15, "polarisation_of_plasmon_and_onset": "in the direction in which the crystal conducts best", "lowest_plasmon_eV": 15.73, "interband_onset_eV": null, "reflectance_percent": {"450 nm": 62, "550 nm": 62, "633 nm": 67, "650 nm": 67}, "permittivity_at_633_nm": {"ε1": -11, "ε2": 16}, "interband_ε2": {"0.5 eV": 91, "0.75 eV": 39, "1 eV": 26, "1.25 eV": 22, "1.5 eV": 21, "2 eV": 15, "3 eV": 8.8, "5 eV": 4.8}, "plasmonic_quality_−ε1/ε2_at_633_nm": 0.68, "colour_CIELAB": {"L*": 84, "a*": 2, "b*": 1, "C*": 2}, "sunlight_absorbed_by_an_opaque_piece_percent": 29, "daylight_through_a_10_nm_film_percent": 27, "width_of_hyperbolic_range_eV": 0.0, "absorption_of_a_small_sphere_in_water_um2_per_um3": {"400 to 700 nm": 19, "700 to 1350 nm": 4.2}, "mean_interband_ε2_from_800_to_2500_nm": 34}, "ground_state": {"method": "r²SCAN", "program": "dft", "energy_above_hull_meV_per_atom": 16, "magnetic_order": "none"}, "notes_on_the_results": {"notes": ["The free electrons' plasma energy is 6.01 eV (6.9 at 33° from a, 5.9 at 24° from c and 5.1 along b). The plasmon is given for light polarised in the direction in which the crystal conducts best. That polarisation's ε₁ first rises through zero at 7.25 eV, but with an ε₂ of 2.8 that is too damped to count as a plasmon. With such a loss a zero counts only if its width is under a fifth of its energy, and this one's width is 4.67 eV. The lowest zero that is sharp, or has little loss, is the plasmon at 15.73 eV.", "For light polarised in the direction in which the crystal conducts best, the ε₂ of the transitions between bands is already over 1 at 0.3 eV, the lowest energy that is looked at, so no onset is given. A clear window, in which it stays under 1 just above the plasmon, is looked for only where the plasmon lies under 5 eV.", "At 633 nm, depending on the polarisation, the reflectance runs from 64 to 73%, a contrast of 9 points.", "The absorption of a small sphere of it in water has no strong, clear peak between 0.5 and 5 eV, but rises to 93 μm² per μm³ by 5 eV. The sphere's plasmon needs ε₁ near −3.5 and a small ε₂.", "From 7.24 eV to 7.70 eV, ε₁ is negative for one polarisation and positive for another. But to count as hyperbolic it has to be larger in size than ε₂ in both, and no such range is 0.05 eV wide. Within that stretch it comes nearest at 7.47 eV, where ε is −0.23 + 2.6i along b and 0.23 + 2.8i at 44° from a."]}, "run_times": {"this_property": ["r²SCAN single point with independent-particle optics (12 atoms, 320 k-points, 168 bands, k·p interpolation between the k-points): 76 s on 16 vCPUs (AMD EPYC)."]}}